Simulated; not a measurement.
{"material": "amorphous Zr₆₁Ti₂₁Y₁₈ oxide", "family": "amorphous high-κ oxides", "design": {"base": "Zr", "second": "Ti", "second_percent": 21, "third": "Y", "third_percent": 18, "fourth": null, "fourth_percent": 0, "nitrogen": 0}, "nominal_atomic_percent": {"O": 65.64, "Ti": 7.22, "Y": 6.19, "Zr": 20.96}, "method": "One cell of this glass, which learned potentials quenched from the melt and DFT then relaxed. One cell's values scatter about the glass's. Springs kept the hot anions from pairing. So fast a quench leaves more disorder than a real glass has, and the composition may really crystallise or unmix. VASP then calculated the cells in r²SCAN+rVV10 at one k-point, without spin. A cell counts as relaxed if no force is over 0.15 eV/Å. A learned potential proposes how the ions follow a strain or a field, and directions in which it slides are pinned. That can leave one cell's modulus a fifth too high. The moduli are Voigt's averages, an upper bound. Neighbours are counted within 1.32 times the cation's usual distance to its three nearest anions, and their means are over the cations. The mean bond length averages each kind of bond's median. The formation energy is from the elements' crystals and molecules, whose runs had their own cutoff and k-meshes, with no correction. The electrons' responses are plain r²SCAN's. The spectrum is of independent electrons on a finer mesh, with the empty bands raised by HSE06's shift. Tauc's line is fitted where α is 30,000 to 200,000 per cm, and no gap is given where it ends well below the cells' lowest transitions. The index is at 633 nm, from ε∞ in a finite field, with that spectrum's dispersion.", "check_against_measurements": {"summary": "Against measurements on dense films and bulk glasses of oxides and oxynitrides, this method's mean error, and its root-mean-square error in a change, were: density 1% low and 5% (45 cases); Young's modulus 18% low and 21% (29 cases); index 1% high and 3% (34 cases); dielectric constant κ 3% low and 37% (76 cases); Tauc gap 13% low and 23% (31 cases, and 1 with no value). Over amorphous materials of all sorts, they were 1% high and 2% for 50 bond lengths, and 1% high and 13% for 53 coordination numbers. No formation energy or thermal conductivity was compared.", "properties": {"density": {"bar": "met", "least_change_taken_as_resolved": "12%"}, "Young's modulus": {"bar": "missed, with an error in a change of 21% (23% among films), against a bar of 11% and 64% for predicting no change", "least_change_taken_as_resolved": "26%"}, "refractive index": {"bar": "missed, with an error in a change of 4.1% among films, against a bar of 3.5% and 19% for predicting no change", "least_change_taken_as_resolved": "7%"}, "dielectric constant κ": {"bar": "missed, with an error in a change of 37% (45% among films), against a bar of 15% and 90% for predicting no change", "least_change_taken_as_resolved": "57%"}, "Tauc gap": {"bar": "missed, with an error in a change of 23%, against a bar of 9% and 39% for predicting no change", "least_change_taken_as_resolved": "26%"}, "mean bond length": {"bar": "missed, with an error in a change of 2.7% among films, against a bar of 2% and 22% for predicting no change", "least_change_taken_as_resolved": "4%"}, "mean coordination number": {"bar": "missed, with an error in a change of 13% (15% among films), against a bar of 10% and 69% for predicting no change", "least_change_taken_as_resolved": "17%"}}}, "known_limit": "In the comparison with measurements, five of nine films with much La or Zr had a calculated κ of 1.6 to 1.8 times the measured one, though two of LaLuO₃ had a third too little. So a rise in κ that comes from adding either may not be real.", "atoms_in_the_cell": {"O": 65, "Ti": 7, "Y": 6, "Zr": 21}, "density_g_per_cm3": 5.151, "youngs_modulus_gpa": 126.358, "mean_coordination": 6.412, "mean_bond_length_angstrom": 2.133, "formation_energy_ev_per_atom": -3.638, "static_dielectric_constant": 23.077, "refractive_index": 2.186, "tauc_gap_ev": 4.324, "bulk_modulus_gpa": 101.236, "shear_modulus_gpa": 48.901, "electronic_dielectric_constant": 4.6, "hse06_gap_between_levels_at_gamma_ev": 4.363, "failures": [], "structure_from_the_learned_potential": {"cubic_cell_side_angstrom": 10.734, "positions_angstrom": {"O": [[1.443, 8.535, 9.403], [5.938, 10.214, 2.66], [4.106, 3.334, 0.176], [9.171, 8.421, 9.061], [5.746, 10.479, 10.529], [9.054, 5.854, 8.249], [7.665, 7.533, 2.722], [5.884, 6.097, 4.046], [6.282, 4.918, 10.537], [2.261, 6.705, 2.311], [3.918, 6.826, 5.7], [7.759, 7.186, 5.462], [3.964, 4.157, 2.821], [1.079, 5.723, 7.866], [2.513, 5.263, 10.023], [3.155, 10.619, 4.657], [10.303, 9.45, 0.792], [4.296, 6.936, 9.566], [1.328, 10.054, 2.335], [0.072, 0.586, 4.386], [6.198, 1.965, 6.056], [10.576, 7.972, 6.963], [0.896, 0.272, 9.448], [4.111, 1.632, 2.334], [10.007, 5.94, 2.756], [3.61, 10.509, 8.74], [0.15, 3.138, 8.309], [7.106, 9.921, 8.19], [2.065, 2.512, 3.632], [4.798, 4.131, 5.441], [6.314, 2.121, 0.722], [2.864, 8.927, 0.663], [1.588, 2.936, 10.26], [7.271, 4.875, 2.236], [6.351, 7.302, 7.656], [4.706, 6.281, 1.443], [2.82, 0.739, 0.499], [9.552, 3.76, 10.725], [1.133, 8.157, 4.638], [2.682, 8.624, 6.926], [5.556, 1.962, 8.514], [0.537, 6.566, 0.277], [4.042, 8.309, 3.585], [7.546, 4.568, 5.563], [2.15, 5.392, 4.593], [3.327, 3.655, 8.143], [8.839, 0.919, 9.269], [8.702, 6.154, 0.317], [0.357, 1.407, 1.157], [9.616, 9.166, 3.571], [6.212, 2.562, 3.312], [9.251, 3.679, 3.915], [5.612, 4.682, 7.76], [5.546, 9.254, 5.724], [10.443, 5.672, 5.34], [0.862, 4.094, 1.867], [3.461, 2.089, 6.061], [8.813, 1.896, 6.332], [8.348, 0.448, 1.3], [8.595, 9.692, 6.007], [6.713, 8.103, 10.507], [1.008, 10.714, 6.774], [0.629, 3.144, 5.687], [8.074, 0.771, 3.674], [8.013, 3.246, 8.337]], "Ti": [[4.851, 3.016, 6.974], [3.872, 8.947, 5.34], [6.796, 0.952, 2.169], [1.338, 10.099, 0.315], [1.706, 4.081, 8.807], [2.024, 9.858, 8.159], [10.243, 5.222, 1.056]], "Y": [[7.27, 9.161, 4.201], [5.241, 8.83, 8.938], [8.117, 9.821, 10.342], [0.411, 7.931, 2.499], [3.596, 10.171, 2.463], [9.621, 4.118, 6.775]], "Zr": [[7.789, 2.508, 4.745], [6.771, 6.75, 1.154], [4.188, 2.587, 4.154], [2.873, 6.945, 0.427], [4.511, 4.944, 9.439], [4.627, 1.248, 10.187], [1.47, 6.712, 6.023], [1.595, 1.422, 5.438], [5.893, 5.991, 6.087], [7.493, 1.299, 7.76], [10.531, 9.518, 5.462], [8.116, 8.212, 7.317], [8.098, 4.713, 9.611], [10.468, 1.938, 9.924], [8.161, 5.74, 3.916], [10.04, 0.192, 2.492], [2.339, 2.587, 1.426], [0.562, 4.27, 3.957], [10.666, 7.171, 8.993], [3.863, 6.217, 3.593], [5.634, 3.803, 1.622]]}}, "structure_relaxed_by_dft": {"cubic_cell_side_angstrom": 10.722, "positions_angstrom": {"O": [[1.462, 8.516, 9.399], [5.949, 10.204, 2.673], [4.093, 3.329, 0.176], [9.159, 8.399, 9.057], [5.716, 10.464, 10.574], [9.021, 5.875, 8.213], [7.687, 7.52, 2.723], [5.871, 6.115, 4.036], [6.267, 4.906, 10.533], [2.253, 6.73, 2.301], [3.894, 6.815, 5.696], [7.736, 7.179, 5.472], [3.954, 4.144, 2.835], [1.061, 5.687, 7.831], [2.486, 5.239, 10.004], [3.195, 10.647, 4.637], [10.298, 9.437, 0.802], [4.267, 6.917, 9.557], [1.339, 10.032, 2.325], [0.083, 0.591, 4.378], [6.191, 1.952, 6.041], [10.62, 7.982, 6.975], [0.888, 0.253, 9.446], [4.12, 1.641, 2.307], [10.012, 5.92, 2.743], [3.592, 10.524, 8.737], [0.144, 3.102, 8.292], [7.071, 9.892, 8.21], [2.068, 2.514, 3.629], [4.801, 4.115, 5.437], [6.308, 2.126, 0.716], [2.896, 8.924, 0.645], [1.592, 2.904, 10.232], [7.258, 4.864, 2.257], [6.304, 7.291, 7.658], [4.684, 6.241, 1.431], [2.805, 0.74, 0.501], [9.555, 3.778, 10.672], [1.136, 8.175, 4.638], [2.696, 8.622, 6.92], [5.563, 1.934, 8.506], [0.528, 6.578, 0.264], [4.033, 8.309, 3.589], [7.541, 4.557, 5.556], [2.142, 5.4, 4.576], [3.336, 3.619, 8.15], [8.845, 0.875, 9.242], [8.67, 6.125, 0.326], [0.35, 1.439, 1.176], [9.603, 9.168, 3.589], [6.21, 2.55, 3.308], [9.25, 3.664, 3.904], [5.612, 4.663, 7.765], [5.55, 9.264, 5.709], [10.405, 5.69, 5.31], [0.872, 4.105, 1.847], [3.455, 2.089, 6.072], [8.818, 1.9, 6.318], [8.359, 0.475, 1.272], [8.578, 9.687, 6.031], [6.688, 8.081, 10.509], [1.014, 10.72, 6.763], [0.635, 3.174, 5.685], [8.084, 0.768, 3.654], [8.013, 3.216, 8.348]], "Ti": [[4.853, 2.991, 6.977], [3.873, 8.975, 5.327], [6.801, 0.952, 2.147], [1.363, 10.071, 0.318], [1.695, 4.039, 8.784], [2.016, 9.858, 8.153], [10.233, 5.218, 1.034]], "Y": [[7.279, 9.154, 4.197], [5.207, 8.816, 8.96], [8.106, 9.79, 10.344], [0.385, 7.922, 2.509], [3.622, 10.162, 2.439], [9.616, 4.129, 6.764]], "Zr": [[7.792, 2.503, 4.73], [6.752, 6.729, 1.173], [4.202, 2.56, 4.159], [2.835, 6.937, 0.404], [4.493, 4.929, 9.44], [4.612, 1.253, 10.185], [1.502, 6.729, 6.016], [1.584, 1.451, 5.427], [5.873, 5.974, 6.072], [7.499, 1.274, 7.745], [10.512, 9.525, 5.473], [8.067, 8.187, 7.329], [8.065, 4.723, 9.573], [10.44, 1.932, 9.925], [8.172, 5.745, 3.927], [10.037, 0.199, 2.488], [2.337, 2.601, 1.43], [0.557, 4.283, 3.939], [10.665, 7.165, 8.959], [3.846, 6.208, 3.578], [5.621, 3.797, 1.635]]}}, "run_times": ["melt and quench on the learned potential PET-MAD-S 1.6 (with VASP's single points, to correct its pressure), 6 runs (96 to 102 atoms): 7,544 to 10,258 s each on 4 vCPUs (AMD EPYC, Intel Xeon).", "r²SCAN+rVV10 relaxation in VASP, 6 runs (96 to 102 atoms): 639 to 1,005 s each on 16 vCPUs (AMD EPYC, Intel Xeon).", "r²SCAN response to a field in VASP, 4 runs (99 to 102 atoms): 1,280 to 2,288 s each on 16 vCPUs (AMD EPYC, Intel Xeon).", "r²SCAN+rVV10 force constants in VASP, 4 runs (99 to 102 atoms): 581 to 834 s each on 16 vCPUs (AMD EPYC, Intel Xeon).", "r²SCAN+rVV10 elastic constants in VASP, 6 runs (96 to 102 atoms): 996 to 1,522 s each on 16 vCPUs (AMD EPYC, Intel Xeon).", "HSE06 levels in VASP, 4 runs (99 to 102 atoms): 275 to 363 s each on 16 vCPUs (AMD EPYC, Intel Xeon).", "r²SCAN optical spectrum in VASP, 4 runs (99 to 102 atoms): 817 to 1,065 s each on 16 vCPUs (AMD EPYC)."]}